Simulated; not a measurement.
{"formula": "Sc2MgPd4Al", "space_group": "P4/mmm", "property": "orbital make-up of the electronic states", "method": {"name": "r²SCAN, with Löwdin's projections of the states", "program": "our DFT code", "known_error": "In our tests on 61 crystals, our DFT code and VASP agreed within 0.05 eV on a centre and 1 point on a share nine times in ten, but another choice of orbitals often changes a share by 10 to 60% of itself, and typically moves a centre by 0.1 eV, or by 0.3 for an early metal's d and 0.7 for a metal's p."}, "notes": ["Our DFT code projects the states on free atoms' orbitals, made orthogonal by Löwdin's method, and our own script averages over energy, so counts and shares are approximate.", "A shell's centre is the mean energy of the middle 80% of its filled states, over all its element's atoms, and its marks are the means around their 10% and 90% points. Its count includes its share of the bonds, so a formally empty shell has one too.", "Energies are from the Fermi level, and states are counted down to −12 eV, or −17 for Sc 3d and Al 3p. A shell may have gaps between its marks, so its centre is a mean and needn't be a level. Weight in a distant band can pull a mark far out, and the centre too.", "Densities of states are of both spins, and are converged to about 5%, except beside narrow peaks and in dips. Those at the Fermi level are averaged over about 0.1 eV, so beside a steep edge they take in its tail.", "The rest of the states lies in shells that aren't named, such as most elements' outer s, or in no orbital, as between the atoms. Most metals' empty p shells aren't projected on, so their neighbours' counts and shares take in part of that weight.", "The d shell of Sc is wide enough to take in part of the neighbours' states, so its weight in the filled states and at the Fermi level can be too high."], "values": {"filled_shells": {"Sc 3d": {"electrons_per_atom": 1.8, "centre_eV": -2.66, "lower_mark_eV": -5.0, "upper_mark_eV": -0.2}, "Pd 4d": {"electrons_per_atom": 9.4, "centre_eV": -3.59, "lower_mark_eV": -4.8, "upper_mark_eV": -2.4}, "Al 3p": {"electrons_per_atom": 2.5, "centre_eV": -3.1, "lower_mark_eV": -5.4, "upper_mark_eV": -0.4}}, "states_at_the_fermi_level_per_eV_per_atom": 0.51, "mean_states_per_eV_per_atom_in_ranges_from_the_fermi_level": {"−1.5 to 0 eV": 0.4, "−0.3 to 0 eV": 0.55, "0 to 0.3 eV": 0.52, "0 to 1.5 eV": 0.5}, "shares_at_the_fermi_level_percent": {"Sc 3d": 38, "Pd 4d": 19, "Al 3p": 13, "the rest": 30}, "states_at_the_fermi_level_per_eV_per_atom_of_its_element": {"Sc 3d": 0.77, "Pd 4d": 0.2, "Al 3p": 0.53}}, "structure": {"cell": {"a": 4.531, "c": 6.386}, "sites": [["Sc", "1a", 0, 0, 0], ["Sc", "1d", 0.5, 0.5, 0.5], ["Mg", "1b", 0, 0, 0.5], ["Pd", "4i", 0, 0.5, 0.2416], ["Al", "1c", 0.5, 0.5, 0]], "relaxed_in": "r²SCAN", "starting_structure": "a calculated one from the Open Quantum Materials Database"}, "ground_state": {"method": "r²SCAN", "program": "our DFT code", "energy_above_hull_meV_per_atom": 3, "magnetic_order": "none"}, "notes_on_the_results": {"notes": ["Within 1.5 eV of the Fermi level the density of states, per eV and atom and averaged over about 0.1 eV, is highest (0.59) at +0.85 eV. Within 1.5 eV of the Fermi level it is lowest (0.23) at −1.20 eV."]}, "run_times": {"this_property": ["Our DFT code, r²SCAN single point with density of states (8 atoms, 384 k-points, 2,475-point k-mesh for the density of states): 14 s on 16 vCPUs (AMD EPYC)."]}}